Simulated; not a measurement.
{"series": "Loss of Br from AlBrZ2 as a radical, in the gas", "what_changes": "the ligand Z, which stays", "about": "These values are gathered from the members' own records, and the series may have further members that aren't given here. A pair of members is compared in the methods that have both. The methods disagree on it if two put it in opposite orders, each by more than any stated margin, and it's otherwise too close to tell if one is within that margin. Signs are counted likewise. A percentage is null where the mean size is within the margin. Agreement between methods doesn't show that they're right.", "quantities": [{"quantity": "the reaction's enthalpy at 298 K, in kJ/mol", "methods_and_checks": ["Single points, in Gaussian bases, on PBE0-D3(BJ) structures, with shared vibrational and spin–orbit terms. CCSD(T) is in a triple-zeta basis, with MP2's correction to quadruple zeta. A member may never have been made. The check that follows covers only the members that are marked as within it. On 36 measured main-group bond enthalpies (nearly all to H, halogens or alkyls, and none of them to Ga or In), ωB97M-V is off by a mean of 10 kJ/mol (3.1%), and passes the marks that were set beforehand."], "members": [{"member": "AlH2Br (Z = H)", "ωB97M-V": 431.9, "PBE0-D3(BJ)": 422.2, "r²SCAN-D4": 426.7, "ωB97M(2)": 435.2, "CCSD(T)": 432.3}, {"member": "AlMe2Br (Z = Me)", "ωB97M-V": 443.9, "PBE0-D3(BJ)": 432.9, "r²SCAN-D4": 437.2, "ωB97M(2)": 446.7, "CCSD(T)": 444.1}, {"member": "AlCl2Br (Z = Cl)", "ωB97M-V": 410.2, "PBE0-D3(BJ)": 401.5, "r²SCAN-D4": 405.5, "ωB97M(2)": 412.4, "CCSD(T)": 413.9}, {"member": "AlBr3 (Z = Br)", "ωB97M-V": 403.1, "PBE0-D3(BJ)": 395.5, "r²SCAN-D4": 399.0, "ωB97M(2)": 407.5, "CCSD(T)": 408.6}], "agreement": {"margin": 4.0, "all methods": {"on_each_member's_sign": {"agree": 4, "disagree": 0}, "on_each_pair's_order": {"agree": 6, "disagree": 0}}, "PBE0-D3(BJ) against ωB97M-V": {"on_each_member's_sign": {"agree": 4, "disagree": 0}, "on_each_pair's_order": {"agree": 6, "disagree": 0}, "mean_difference": -9.25, "mean_absolute_difference_as_percent_of_the_mean_size": 2.2, "mean_absolute_difference_in_changes_between_members_as_percent_of_their_mean_size": 7.8}, "r²SCAN-D4 against ωB97M-V": {"on_each_member's_sign": {"agree": 4, "disagree": 0}, "on_each_pair's_order": {"agree": 6, "disagree": 0}, "mean_difference": -5.17, "mean_absolute_difference_as_percent_of_the_mean_size": 1.2, "mean_absolute_difference_in_changes_between_members_as_percent_of_their_mean_size": 5.8}, "ωB97M(2) against ωB97M-V": {"on_each_member's_sign": {"agree": 4, "disagree": 0}, "on_each_pair's_order": {"agree": 6, "disagree": 0}, "mean_difference": 3.17, "mean_absolute_difference_as_percent_of_the_mean_size": 0.8, "mean_absolute_difference_in_changes_between_members_as_percent_of_their_mean_size": 4.9}, "CCSD(T) against ωB97M-V": {"on_each_member's_sign": {"agree": 4, "disagree": 0}, "on_each_pair's_order": {"agree": 6, "disagree": 0}, "mean_difference": 2.45, "mean_absolute_difference_as_percent_of_the_mean_size": 0.6, "mean_absolute_difference_in_changes_between_members_as_percent_of_their_mean_size": 13.3}}}, {"quantity": "the length of the bond that breaks, in Å", "methods_and_checks": ["Relaxed in PBE0-D3(BJ), in the DFT code. On 33 measured gas-phase bond lengths, PBE0-D3(BJ) is off by a mean of 0.009 Å (0.5%), and passes the marks that were set beforehand."], "members": [{"member": "AlH2Br (Z = H)", "PBE0-D3(BJ)": 2.252}, {"member": "AlMe2Br (Z = Me)", "PBE0-D3(BJ)": 2.271}, {"member": "AlCl2Br (Z = Cl)", "PBE0-D3(BJ)": 2.22}, {"member": "AlBr3 (Z = Br)", "PBE0-D3(BJ)": 2.225}]}]}